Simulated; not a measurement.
{"formula": "RbPbMn2Cl8", "space_group": "P-3", "property": "electric field gradients and quadrupole couplings", "method": {"name": "r²SCAN+U+rVV10 (U = 1.7 eV on Mn)", "program": "dft", "known_error": "In our tests on 74 crystals, none a known magnet or with a U, 83 quadrupole couplings lay typically 10% from the measured ones, but small ones can be far off, and in four salts with nearly degenerate d orbitals Fe's Mössbauer splittings were mostly 1.6 to 3 times too large."}, "notes": ["The gradients are for atoms at rest. Vzz is the tensor's principal value of largest size. A coupling is the size of eQVzz/h, for the isotope's tabulated quadrupole moment Q (Stone, IAEA, INDC(NDS)-0833, 2021). A site's number counts its element's sites in the structure's order.", "Spin–orbit coupling is left out, which can move the gradients at and beside Pb. In our tests it moved some heavy elements' by next to nothing, and Bi's in Bi₂Se₃ by over half.", "We haven't compared a gradient at Pb with measurement, so the known error doesn't cover it.", "The gradients are those of the magnetic state, whose order, uneven filling of the orbitals or slight distortion can give a site a gradient or an asymmetry that the structure's symmetry forbids. Where it makes a site's atoms differ, the largest is given. An NQR line leaves out the hyperfine field of that order, which would split it.", "The remaining notes are on the crystal's structure and ground state.", "In our tests on five chlorides and bromides, the gap in r²SCAN with a U was up to 1.5 eV too narrow.", "r²SCAN+U+rVV10 can choose the wrong magnetic order, or give one to a crystal that really has none."], "caution": "The crystal's structure or ground state is in some doubt; see the notes after the results.", "structure": {"cell": {"a": 6.458, "c": 9.37}, "sites": [["Rb", "1a", 0, 0, 0], ["Pb", "1b", 0, 0, 0.5], ["Mn", "2d", "1/3", "2/3", 0.2419], ["Cl", "2d", "1/3", "2/3", -0.0012], ["Cl", "6g", -0.0186, 0.3235, 0.3194]], "relaxed_in": "r²SCAN+U+rVV10 (U = 1.7 eV on Mn)", "starting_structure": "a calculated one from the Alexandria database"}, "values": {"sites": {"Rb": {"Vzz_1e21_V_per_m2": 1.42, "asymmetry": 0.0, "isotope": "87Rb", "quadrupole_coupling_size_MHz": 4.6, "highest_NQR_line_MHz": 2.3}, "Pb": {"Vzz_1e21_V_per_m2": -5.17, "asymmetry": 0.0}, "Mn": {"Vzz_1e21_V_per_m2": -2.35, "asymmetry": 0.0, "isotope": "55Mn", "quadrupole_coupling_size_MHz": 18.8, "highest_NQR_line_MHz": 5.63}, "Cl1": {"Vzz_1e21_V_per_m2": 8.49, "asymmetry": 0.0, "Vzz_axis": "along c (towards a neighbouring Mn)", "isotope": "35Cl", "quadrupole_coupling_size_MHz": 16.8, "highest_NQR_line_MHz": 8.38}, "Cl2": {"Vzz_1e21_V_per_m2": 10.9, "asymmetry": 0.53, "Vzz_axis": "at 40° to its shortest bond (to Mn)", "isotope": "35Cl", "quadrupole_coupling_size_MHz": 21.5, "highest_NQR_line_MHz": 11.2}}}, "ground_state": {"method": "r²SCAN+U+rVV10", "program": "dft", "energy_above_hull_meV_per_atom": 123, "magnetic_order": "ferromagnetic"}, "notes_on_the_results": {"notes": ["By Löwdin's projections, Cl1's p orbital along the axis of Vzz holds 1.78 electrons, and the two across it 1.93 each on average; Cl2's p orbital along the axis of Vzz holds 1.70 electrons, and the two across it 1.91 each on average. These counts move charge from anions to cations, so they compare only between sites with like neighbours, and to about 0.03 electron. In our tests such counts followed large changes of a gradient, but not always those of about 10%.", "The remaining notes are on the crystal's structure and ground state.", "The electrons with a U may settle in several states, and this is the lowest that a search found in this cell."]}, "run_times": {"this_property": ["r²SCAN+U+rVV10 single point with electric field gradients (12 atoms, 150 k-points, spin-polarised): 49 s on 16 vCPUs (Intel Xeon).", "r²SCAN+U+rVV10 single point (12 atoms, 150 k-points, spin-polarised): 30 s on 16 vCPUs (Intel Xeon).", "Together these used 21 vCPU-minutes."]}}